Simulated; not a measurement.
{"material": "amorphous B₅₄Si₃₁Ti₁₅ oxide", "nominal_atomic_percent": {"B": 19.78, "O": 63.37, "Si": 11.36, "Ti": 5.49}, "how_its_cells_were_made": "The learned potential PET-MAD-S 1.6 cooled 6 melts of about 101 atoms (starting temperature 4000 to 4400 K) at 110 to 120 K/ps, with its pressure corrected to DFT's, to 45% of their starting temperature, and then to 300 K in a few ps. VASP, in r²SCAN+rVV10 without spin, then relaxed each glass's atoms and volume at 0 K. Springs kept the hot anions from pairing. So fast a quench leaves more disorder than a real glass has, and the composition may really crystallise or unmix.", "cells": 6, "density": {"method": "The volume that VASP's r²SCAN+rVV10 gave after the learned potential's quench.", "known_error": "It was 4% from the measured density (root mean square) in 45 oxide glasses and dense films.", "g_per_cm3": 2.28}, "thermal_conductivity": {"method": "Calculated by the harmonic theory of Allen and Feldman, in r²SCAN+rVV10 without spin, by our plane-wave PAW DFT code. That relaxed each cell's atoms again at its volume, to 0.003 eV/Å, and found its force constants by perturbation theory, at 500 eV and Γ. They were interpolated to 4×4×4 wavevectors, with the long-ranged forces of the Born charges. A mode's diffusivity sums its couplings to the others by the heat flux, and we gave that sum's delta function a Gaussian's standard deviation of 1.7 meV, which is four spacings of the lower half of the modes. The modes have Bose–Einstein statistics, and the structure is frozen at every temperature. Anharmonicity, the long free paths of sound waves, any electrons' heat and a film's interfaces are left out.", "known_error": "It usually reads low, and it failed its check on films. For about 55 bulk oxide glasses at room temperature, it gave a median 0.8 of the measured value, and 0.65 to 1.1 for eight in ten. About a quarter of those were measured as diffusivities, which we multiplied by our own heat capacities. For 19 oxide and nitride films the median was 0.8 too, but that range was 0.5 to 1.6, and it predicted the changes between one laboratory's films no better than assuming none. In–Zn and In–Ga–Zn oxides read 0.45 to 0.75, and no oxide of Hf or Zr could be checked. Other temperatures are nearly unchecked, and the cold values can be much lower still, as Si₃N₄'s was at 100 K.", "numerical_tests": "In tests on three to fourteen oxide cells each, other k-points, a higher cutoff or HSE06 moved the value at 300 K by under 2%. Twice the atoms moved Al₂O₃'s by 2%, and SiO₂'s by −1 ± 8%. VASP's force constants, with our own sum, agreed within 3% in two cells.", "cautions": ["Some of these results are doubtful; see the notes after them."], "at_300_k_w_per_m_k": 0.657, "its_standard_error_over_the_cells": 0.02, "by_cell_at_300_k_w_per_m_k": {"1": 0.69, "2": 0.652, "3": 0.631, "4": 0.579, "5": 0.671, "6": 0.72}, "thermal_diffusivity_at_300_k_mm2_per_s": 0.369, "by_temperature_w_per_m_k": {"100 K": 0.338, "150 K": 0.453, "200 K": 0.538, "250 K": 0.604, "300 K": 0.657, "400 K": 0.737, "500 K": 0.794, "600 K": 0.834}, "notes_on_the_results": {"cautions": ["In cells 2 and 3, some interpolated modes away from Γ are imaginary, and are left out."]}}, "minimum_thermal_conductivity": {"method": "Cahill and Pohl's formula, for comparison, with the speeds of sound from Voigt's averages of VASP's r²SCAN+rVV10 elastic constants. For those a learned potential proposed how the ions follow a strain.", "known_error": "For about 75 oxides and nitrides, the value at 300 K was a median 1.0 times the measured one, and 0.7 to 1.6 for eight in ten. Such cells' Young's moduli average about a fifth under the measured ones, so the speeds are probably a tenth low.", "longitudinal_and_transverse_speeds_km_per_s": [4.67, 2.68], "at_300_k_w_per_m_k": 0.91, "at_high_temperature_w_per_m_k": 1.0}, "thermodynamics": {"method": "Our harmonic sums over the same r²SCAN+rVV10 modes of our DFT code, at constant volume.", "known_error": "They weren't checked against measurements. They leave out anharmonicity, expansion, the glass transition and the configurational entropy.", "heat_capacity_j_per_g_k": {"100 K": 0.298, "150 K": 0.446, "200 K": 0.574, "250 K": 0.685, "300 K": 0.78, "400 K": 0.931, "500 K": 1.04, "600 K": 1.12}, "vibrational_entropy_at_300_k_j_per_k_and_mole_of_atoms": 14.3, "zero_point_energy_mev_per_atom": 113.0}, "vibrations": {"method": "Our sums over the same harmonic r²SCAN+rVV10 modes and Allen–Feldman diffusivities of our DFT code, with the cells pooled. A participation ratio is 1 where all atoms share a mode's energy equally.", "known_error": "They weren't checked against measurements. In four cells of various glasses, VASP's wavenumbers agreed within about 5 cm⁻¹ (root mean square). So small a cell describes the lowest band poorly, and overstates a localised mode's participation ratio.", "columns": ["per cent of the modes", "their mean diffusivity in mm²/s", "per cent of the conductivity at 300 K", "their mean participation ratio at Γ", "per cent of the infrared intensity at Γ, by the Born charges of every cell"], "by_wavenumber_per_cm": {"0 to 100": [7.6, 0.663, 24.0, 0.43, 0.1], "100 to 200": [11.5, 0.463, 24.4, 0.41, 0.3], "200 to 300": [10.7, 0.379, 17.3, 0.39, 1.0], "300 to 400": [9.6, 0.325, 11.9, 0.4, 2.7], "400 to 500": [8.6, 0.269, 7.6, 0.38, 5.0], "500 to 600": [6.9, 0.226, 4.4, 0.35, 4.8], "600 to 700": [9.3, 0.196, 4.1, 0.24, 5.6], "700 to 800": [5.8, 0.224, 2.4, 0.28, 6.0], "800 to 900": [4.4, 0.183, 1.1, 0.21, 5.4], "900 to 1000": [4.5, 0.167, 0.8, 0.17, 9.0], "1000 to 1100": [4.1, 0.143, 0.5, 0.16, 8.3], "1100 to 1200": [3.9, 0.136, 0.3, 0.14, 7.8], "1200 to 1300": [3.2, 0.152, 0.2, 0.1, 16.1], "1300 to 1400": [5.2, 0.334, 0.5, 0.17, 18.8], "1400 to 1500": [3.9, 0.349, 0.3, 0.16, 7.6], "1500 to 1600": [0.7, 0.215, 0.0, 0.09, 1.3], "1600 to 1700": [0.1, 0.181, 0.0, 0.02, 0.4]}}, "dielectric_response": {"method": "Perturbation theory in r²SCAN+rVV10 by our DFT code, on a shifted 2×2×2 mesh, with the ions' part from the harmonic modes at Γ. One soft mode can dominate that part in a cell, so these are medians over every cell.", "known_error": "These weren't themselves checked against measurements. In 356 oxide cells both constants were a median 2% above those of a method in VASP, whose static constant erred by about 25% against measured oxides. That one was 1.6 to 1.8 times too high for five of nine films with much La or Zr, and only 0.4 to 0.6 of the four highest measured constants, those of Nb₂O₅, SrTa₂O₆, LaLuO₃ and a bismuth borate.", "electronic_dielectric_constant": 2.53, "static_dielectric_constant": 5.08, "mean_born_charges_e": {"B": 2.37, "O": -1.69, "Si": 3.46, "Ti": 3.98}}, "run_times": ["r²SCAN+rVV10 relaxation, perturbation theory with a field and Allen–Feldman sums in our DFT code, 6 runs (101 atoms): 379 to 622 s each on 16 vCPUs (AMD EPYC, Intel Xeon)."]}